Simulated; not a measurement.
{"formula": "VSe2F5", "space_group": "P-1", "property": "effective masses", "method": {"name": "r²SCAN+U+rVV10 without spin–orbit coupling or phonons, as the bare bands' conductivity masses, averaged over each edge's carriers at 300 K", "program": "The DFT code and BoltzTraP2 26.3.1", "known_error": "We have no test on magnets, whose masses depend strongly on the functional and the U."}, "notes": ["A carrier's mass is the harmonic mean over directions.", "The distance to the next band is the least at one k-point, among the states within 0.1 eV of the edge.", "The moments are held in their order, which a real crystal may have lost at 300 K. Another order, even of nearly the same energy, can halve or double a heavy mass.", "These masses can depend strongly on the U, and with the same U two codes differed by a quarter in one of our tests. Real carriers in such a crystal may hop as small polarons, which are left out.", "The remaining notes are on the crystal's structure and ground state.", "The crystal's structure is within 0.1 Å of space group C2/m.", "In our tests on five chlorides and bromides, the gap in r²SCAN with a U was up to 1.5 eV too narrow. We have tested no fluoride, whose gap may be several eV too narrow.", "r²SCAN+U+rVV10 can choose the wrong magnetic order, or give one to a crystal that really has none.", "A U can give moments to a compound with one d electron that really has none, as it does the metal SrVO₃, and VO₂, whose ions really pair."], "caution": "Some of these results are doubtful; see the notes after them.", "values": {"electron_mass_mₑ": 0.65, "electron_masses_by_direction_mₑ": {"at 2° from a": 0.24, "at 23° from the normal to the ac plane": 2.9, "at 20° from [11−1]": 14}, "electron_density_of_states_mass_mₑ": 2.9, "effective_density_of_conduction_states_at_300_K_per_cm3": 1.2e+20, "distance_to_the_next_conduction_band_of_its_spin_eV": 0.36, "hole_mass_mₑ": 0.69, "hole_masses_by_direction_mₑ": {"at 5° from a": 0.24, "at 12° from the normal to the ac plane": 5.9, "at 9° from the normal to the ab plane": 29}, "hole_density_of_states_mass_mₑ": 3.3, "effective_density_of_valence_states_at_300_K_per_cm3": 1.5e+20, "distance_to_the_next_valence_band_of_its_spin_eV": 0.15}, "structure": {"cell": {"a": 3.729, "b": 5.662, "c": 6.331, "alpha": 91.44, "beta": 90.23, "gamma": 109.06}, "sites": [["V", "1a", 0, 0, 0], ["Se", "2i", 0.318, 0.6338, 0.5438], ["F", "1d", 0.5, 0, 0], ["F", "2i", 0.1595, 0.3214, 0.954], ["F", "2i", 0.0345, 0.0676, 0.293]], "relaxed_in": "r²SCAN+U+rVV10 (U = 1 eV on V)", "starting_structure": "a calculated one from the Alexandria database"}, "ground_state": {"method": "r²SCAN+U+rVV10", "program": "dft", "energy_above_hull_meV_per_atom": 81, "magnetic_order": "antiferromagnetic"}, "notes_on_the_results": {"notes": ["The gap of these bands, 0.20 eV, is well under HSE06's, 0.86, but HSE06 can overstate the gaps of such compounds, so either may be the nearer.", "The real crystal may be a metal, without these band edges.", "The magnetic cell is twice as large as the crystal's primitive cell. That folds the bands, so the next band can be the same one, brought from another wavevector.", "The remaining notes are on the crystal's structure and ground state.", "The crystal's relaxation moved far from the starting structure."]}, "run_times": {"this_property": ["r²SCAN+U+rVV10 single point with band energies, 5 runs (16 atoms, 384 k-points, spin-polarised): from 44 s (bands at 122 k-points) to 73 s (bands at 320 k-points) on 16 vCPUs (AMD EPYC), summing to 4.9 min.", "BoltzTraP2, band interpolation and Boltzmann transport (16 atoms, 8 bands, 647 irreducible k-points): 15 s on 4 vCPUs (AMD EPYC).", "Together these used 80 vCPU-minutes."]}}